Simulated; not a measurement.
{"formula": "C4H4CuN4O6", "space_group": "Pmna", "property": "infrared spectrum", "method": {"name": "r²SCAN+rVV10, from the harmonic vibrations at Γ and the Born charges, with those charges from Berry phases, and with the electronic permittivity in HSE06", "program": "dft", "known_error": "In our tests of r²SCAN on 200 measured infrared and Raman lines of 41 crystals, half of the frequencies were within 1.6% and nine in ten within 7%, soft ones worst, but no intensity was compared with a measurement; none of those tests was on a magnet."}, "notes": ["In our tests HSE06's electronic permittivity was 5% below the measured one in MnO, and 7 to 25% below PBEsol+U's in four oxides.", "By symmetry, the optical modes are 15Ag + 12B1g + 12B2g + 15B3g, seen in Raman spectra alone; 17B1u + 17B2u + 11B3u, seen in infrared spectra alone; and 12Au, seen in neither.", "Only a few kinds of bond are examined in naming a mode's motion, so it may also stretch others.", "The magnetic order has less symmetry than the atoms, and the modes are averaged over its domains, so any splitting that it causes is left out.", "The lines are at their harmonic, transverse frequencies. Stability away from Γ wasn't calculated. Intensities are areas, averaged over directions and for a mole of the formula as it's written. A relative one has the largest as 100, and is null where symmetry forbids the line. Brackets give the direction of the field that is absorbed. Only the main shares of the kinetic energy are given.", "Harmonic stretches of bonds to H lie several per cent above the real ones.", "The remaining notes are on the crystal's structure and ground state.", "Without a U, the gap in r²SCAN+rVV10 of a compound with moments on an open d shell can be several times too narrow.", "r²SCAN+rVV10 can choose the wrong magnetic order, or give one to a crystal that really has none."], "structure": {"cell": {"a": 6.624, "b": 5.085, "c": 11.557}, "sites": [["Cu", "2a", 0, 0, 0], ["C", "8i", 0.1045, 0.1731, 0.4357], ["O", "4h", 0, 0.0137, 0.8272], ["O", "4h", 0, 0.3309, 0.7015], ["O", "4h", 0, 0.4194, 0.886], ["N", "4e", 0.2941, 0, 0], ["N", "4h", 0, 0.2625, 0.8032], ["H", "8i", 0.19, 0.3102, 0.3836]], "relaxed_in": "r²SCAN+rVV10", "starting_structure": "a measured one from the Crystallography Open Database"}, "values": {"infrared_active_lines": 45, "strongest_line_cm-1": 1497, "its_intensity_km_per_mol": 1809, "total_intensity_km_per_mol": 4981, "highest_polar_longitudinal_frequency_cm-1": 3215, "lines": [{"frequency_cm-1": 35, "symmetry": "Au", "relative_intensity": null, "raman_active": false, "kinetic_energy": "Cu 35%, C 25%, O 22%"}, {"frequency_cm-1": 49, "symmetry": "B1u (∥ c)", "relative_intensity": 0, "raman_active": false, "kinetic_energy": "O 31%, Cu 26%, C 25%"}, {"frequency_cm-1": 54, "symmetry": "B1g", "relative_intensity": null, "raman_active": true, "kinetic_energy": "O 82%, N 17%", "motion": "shifts NO₃ groups"}, {"frequency_cm-1": 58, "symmetry": "B2g", "relative_intensity": null, "raman_active": true, "kinetic_energy": "O 80%, N 19%", "motion": "shifts NO₃ groups"}, {"frequency_cm-1": 70, "symmetry": "Au", "relative_intensity": null, "raman_active": false, "kinetic_energy": "O 85%, N 15%", "motion": "shifts NO₃ groups"}, {"frequency_cm-1": 74, "symmetry": "B3u (∥ a)", "relative_intensity": 1, "raman_active": false, "kinetic_energy": "O 66%"}, {"frequency_cm-1": 83, "symmetry": "B2u (∥ b)", "relative_intensity": 0, "raman_active": false, "kinetic_energy": "O 55%, Cu 22%, N 18%", "motion": "shifts NO₃ groups"}, {"frequency_cm-1": 84, "symmetry": "Ag", "relative_intensity": null, "raman_active": true, "kinetic_energy": "O 57%, C 20%, N 17%", "motion": "shifts NO₃ groups"}, {"frequency_cm-1": 89, "symmetry": "B1u (∥ c)", "relative_intensity": 0, "raman_active": false, "kinetic_energy": "O 67%, N 20%", "motion": "shifts NO₃ groups"}, {"frequency_cm-1": 98, "symmetry": "B3g", "relative_intensity": null, "raman_active": true, "kinetic_energy": "O 65%, N 18%", "motion": "shifts NO₃ groups"}, {"frequency_cm-1": 101, "symmetry": "B2g", "relative_intensity": null, "raman_active": true, "kinetic_energy": "O 95%", "motion": "turns NO₃ groups"}, {"frequency_cm-1": 102, "symmetry": "B2u (∥ b)", "relative_intensity": 0, "raman_active": false, "kinetic_energy": "O 39%, Cu 23%, C 22%"}, {"frequency_cm-1": 107, "symmetry": "B1g", "relative_intensity": null, "raman_active": true, "kinetic_energy": "O 97%", "motion": "turns NO₃ groups"}, {"frequency_cm-1": 113, "symmetry": "Au", "relative_intensity": null, "raman_active": false, "kinetic_energy": "O 94%", "motion": "turns NO₃ groups"}, {"frequency_cm-1": 115, "symmetry": "B3u (∥ a)", "relative_intensity": 0, "raman_active": false, "kinetic_energy": "O 100%", "motion": "turns NO₃ groups"}, {"frequency_cm-1": 116, "symmetry": "B3g", "relative_intensity": null, "raman_active": true, "kinetic_energy": "C 43%, O 38%"}, {"frequency_cm-1": 139, "symmetry": "Ag", "relative_intensity": null, "raman_active": true, "kinetic_energy": "O 83%"}, {"frequency_cm-1": 140, "symmetry": "B1g", "relative_intensity": null, "raman_active": true, "kinetic_energy": "O 64%, N 24%"}, {"frequency_cm-1": 143, "symmetry": "B2u (∥ b)", "relative_intensity": 2, "raman_active": false, "kinetic_energy": "O 44%, C 24%, N 21%"}, {"frequency_cm-1": 143, "symmetry": "Ag", "relative_intensity": null, "raman_active": true, "kinetic_energy": "C 54%, O 26%", "motion": "turns C₄H₄N₂ groups"}, {"frequency_cm-1": 146, "symmetry": "B1u (∥ c)", "relative_intensity": 1, "raman_active": false, "kinetic_energy": "O 42%, C 35%, N 16%"}, {"frequency_cm-1": 149, "symmetry": "B3g", "relative_intensity": null, "raman_active": true, "kinetic_energy": "O 64%, C 23%"}, {"frequency_cm-1": 152, "symmetry": "B2g", "relative_intensity": null, "raman_active": true, "kinetic_energy": "O 65%, N 22%", "motion": "turns NO₃ groups"}, {"frequency_cm-1": 162, "symmetry": "B1u (∥ c)", "relative_intensity": 0, "raman_active": false, "kinetic_energy": "Cu 47%, O 25%, C 20%"}, {"frequency_cm-1": 167, "symmetry": "B2u (∥ b)", "relative_intensity": 0, "raman_active": false, "kinetic_energy": "O 33%, Cu 32%, C 27%"}, {"frequency_cm-1": 204, "symmetry": "B2u (∥ b)", "relative_intensity": 0, "raman_active": false, "kinetic_energy": "C 36%, Cu 36%, N 19%", "motion": "shifts C₄H₄N₂ groups"}, {"frequency_cm-1": 214, "symmetry": "B1g", "relative_intensity": null, "raman_active": true, "kinetic_energy": "C 42%, N 39%", "motion": "turns C₄H₄N₂ groups"}, {"frequency_cm-1": 215, "symmetry": "B1u (∥ c)", "relative_intensity": 0, "raman_active": false, "kinetic_energy": "C 35%, Cu 33%, N 18%"}, {"frequency_cm-1": 216, "symmetry": "B2g", "relative_intensity": null, "raman_active": true, "kinetic_energy": "C 41%, N 36%", "motion": "turns C₄H₄N₂ groups"}, {"frequency_cm-1": 225, "symmetry": "B3u (∥ a)", "relative_intensity": 1, "raman_active": false, "kinetic_energy": "O 75%", "motion": "turns NO₃ groups"}, {"frequency_cm-1": 230, "symmetry": "Au", "relative_intensity": null, "raman_active": false, "kinetic_energy": "O 77%", "motion": "turns NO₃ groups"}, {"frequency_cm-1": 259, "symmetry": "Ag", "relative_intensity": null, "raman_active": true, "kinetic_energy": "O 87%"}, {"frequency_cm-1": 262, "symmetry": "B3g", "relative_intensity": null, "raman_active": true, "kinetic_energy": "O 86%"}, {"frequency_cm-1": 268, "symmetry": "B1g", "relative_intensity": null, "raman_active": true, "kinetic_energy": "N 35%, C 31%, O 25%", "motion": "turns C₄H₄N₂ groups"}, {"frequency_cm-1": 268, "symmetry": "B2g", "relative_intensity": null, "raman_active": true, "kinetic_energy": "N 36%, C 31%, O 25%", "motion": "turns C₄H₄N₂ groups"}, {"frequency_cm-1": 335, "symmetry": "B1u (∥ c)", "relative_intensity": 8, "raman_active": false, "kinetic_energy": "Cu 51%, O 43%", "motion": "stretches Cu–O"}, {"frequency_cm-1": 341, "symmetry": "B2u (∥ b)", "relative_intensity": 2, "raman_active": false, "kinetic_energy": "Cu 51%, O 41%", "motion": "stretches Cu–O"}, {"frequency_cm-1": 359, "symmetry": "B3u (∥ a)", "relative_intensity": 0, "raman_active": false, "kinetic_energy": "C 65%, H 35%", "motion": "bends C₄H₄N₂ groups"}, {"frequency_cm-1": 363, "symmetry": "Au", "relative_intensity": null, "raman_active": false, "kinetic_energy": "C 59%, H 28%", "motion": "bends C₄H₄N₂ groups"}, {"frequency_cm-1": 366, "symmetry": "B3u (∥ a)", "relative_intensity": 2, "raman_active": false, "kinetic_energy": "Cu 54%, C 32%", "motion": "stretches Cu–N"}, {"frequency_cm-1": 366, "symmetry": "Au", "relative_intensity": null, "raman_active": false, "kinetic_energy": "Cu 43%, C 39%"}, {"frequency_cm-1": 496, "symmetry": "B1u (∥ c)", "relative_intensity": 2, "raman_active": false, "kinetic_energy": "N 73%, C 16%", "motion": "bends C₄H₄N₂ groups"}, {"frequency_cm-1": 500, "symmetry": "B2u (∥ b)", "relative_intensity": 2, "raman_active": false, "kinetic_energy": "N 71%, C 16%", "motion": "bends C₄H₄N₂ groups"}, {"frequency_cm-1": 692, "symmetry": "Ag", "relative_intensity": null, "raman_active": true, "kinetic_energy": "N 51%, C 35%", "motion": "bends C₄H₄N₂ groups"}, {"frequency_cm-1": 693, "symmetry": "B3g", "relative_intensity": null, "raman_active": true, "kinetic_energy": "N 51%, C 36%", "motion": "bends C₄H₄N₂ groups"}, {"frequency_cm-1": 704, "symmetry": "B1g", "relative_intensity": null, "raman_active": true, "kinetic_energy": "C 85%", "motion": "bends C₄H₄N₂ groups"}, {"frequency_cm-1": 705, "symmetry": "B2g", "relative_intensity": null, "raman_active": true, "kinetic_energy": "C 85%", "motion": "bends C₄H₄N₂ groups"}, {"frequency_cm-1": 713, "symmetry": "B1u (∥ c)", "relative_intensity": 0, "raman_active": false, "kinetic_energy": "O 95%", "motion": "bends NO₃ groups"}, {"frequency_cm-1": 713, "symmetry": "B2u (∥ b)", "relative_intensity": 0, "raman_active": false, "kinetic_energy": "O 95%", "motion": "bends NO₃ groups"}, {"frequency_cm-1": 714, "symmetry": "B3g", "relative_intensity": null, "raman_active": true, "kinetic_energy": "O 92%", "motion": "bends NO₃ groups"}, {"frequency_cm-1": 714, "symmetry": "Ag", "relative_intensity": null, "raman_active": true, "kinetic_energy": "O 91%", "motion": "bends NO₃ groups"}, {"frequency_cm-1": 751, "symmetry": "Ag", "relative_intensity": null, "raman_active": true, "kinetic_energy": "O 89%", "motion": "bends NO₃ groups"}, {"frequency_cm-1": 751, "symmetry": "B3g", "relative_intensity": null, "raman_active": true, "kinetic_energy": "O 89%", "motion": "bends NO₃ groups"}, {"frequency_cm-1": 754, "symmetry": "B1u (∥ c)", "relative_intensity": 1, "raman_active": false, "kinetic_energy": "O 93%", "motion": "bends NO₃ groups"}, {"frequency_cm-1": 755, "symmetry": "B2u (∥ b)", "relative_intensity": 0, "raman_active": false, "kinetic_energy": "O 93%", "motion": "bends NO₃ groups"}, {"frequency_cm-1": 757, "symmetry": "B1g", "relative_intensity": null, "raman_active": true, "kinetic_energy": "C 42%, N 40%, H 18%", "motion": "bends C₄H₄N₂ groups"}, {"frequency_cm-1": 758, "symmetry": "B2g", "relative_intensity": null, "raman_active": true, "kinetic_energy": "C 43%, N 40%, H 17%", "motion": "bends C₄H₄N₂ groups"}, {"frequency_cm-1": 805, "symmetry": "B1g", "relative_intensity": null, "raman_active": true, "kinetic_energy": "N 77%, O 23%", "motion": "bends NO₃ groups"}, {"frequency_cm-1": 805, "symmetry": "B3u (∥ a)", "relative_intensity": 2, "raman_active": false, "kinetic_energy": "N 77%, O 23%", "motion": "bends NO₃ groups"}, {"frequency_cm-1": 813, "symmetry": "B2g", "relative_intensity": null, "raman_active": true, "kinetic_energy": "N 77%, O 23%", "motion": "bends NO₃ groups"}, {"frequency_cm-1": 813, "symmetry": "Au", "relative_intensity": null, "raman_active": false, "kinetic_energy": "N 77%, O 23%", "motion": "bends NO₃ groups"}, {"frequency_cm-1": 830, "symmetry": "B1u (∥ c)", "relative_intensity": 0, "raman_active": false, "kinetic_energy": "H 83%", "motion": "bends C₄H₄N₂ groups"}, {"frequency_cm-1": 838, "symmetry": "B2u (∥ b)", "relative_intensity": 6, "raman_active": false, "kinetic_energy": "H 83%", "motion": "bends C₄H₄N₂ groups"}, {"frequency_cm-1": 920, "symmetry": "B3g", "relative_intensity": null, "raman_active": true, "kinetic_energy": "H 79%, C 21%", "motion": "bends C₄H₄N₂ groups"}, {"frequency_cm-1": 926, "symmetry": "Ag", "relative_intensity": null, "raman_active": true, "kinetic_energy": "H 79%, C 21%", "motion": "bends C₄H₄N₂ groups"}, {"frequency_cm-1": 995, "symmetry": "B1g", "relative_intensity": null, "raman_active": true, "kinetic_energy": "H 74%, C 26%", "motion": "bends C₄H₄N₂ groups"}, {"frequency_cm-1": 1001, "symmetry": "B2g", "relative_intensity": null, "raman_active": true, "kinetic_energy": "H 75%, C 25%", "motion": "bends C₄H₄N₂ groups"}, {"frequency_cm-1": 1006, "symmetry": "B3u (∥ a)", "relative_intensity": 0, "raman_active": false, "kinetic_energy": "H 65%, C 35%", "motion": "bends C₄H₄N₂ groups"}, {"frequency_cm-1": 1011, "symmetry": "Au", "relative_intensity": null, "raman_active": false, "kinetic_energy": "H 66%, C 34%", "motion": "bends C₄H₄N₂ groups"}, {"frequency_cm-1": 1039, "symmetry": "B1u (∥ c)", "relative_intensity": 3, "raman_active": false, "kinetic_energy": "O 89%", "motion": "stretches N–O"}, {"frequency_cm-1": 1040, "symmetry": "B2u (∥ b)", "relative_intensity": 8, "raman_active": false, "kinetic_energy": "O 90%", "motion": "stretches N–O"}, {"frequency_cm-1": 1042, "symmetry": "Ag", "relative_intensity": null, "raman_active": true, "kinetic_energy": "O 88%", "motion": "stretches N–O"}, {"frequency_cm-1": 1042, "symmetry": "B3g", "relative_intensity": null, "raman_active": true, "kinetic_energy": "O 86%", "motion": "stretches N–O"}, {"frequency_cm-1": 1070, "symmetry": "Ag", "relative_intensity": null, "raman_active": true, "kinetic_energy": "C 55%, N 33%", "motion": "stretches C–C"}, {"frequency_cm-1": 1070, "symmetry": "B3g", "relative_intensity": null, "raman_active": true, "kinetic_energy": "C 55%, N 33%", "motion": "stretches C–C"}, {"frequency_cm-1": 1091, "symmetry": "B3u (∥ a)", "relative_intensity": 0, "raman_active": false, "kinetic_energy": "N 51%, C 39%", "motion": "bends C₄H₄N₂ groups"}, {"frequency_cm-1": 1092, "symmetry": "Au", "relative_intensity": null, "raman_active": false, "kinetic_energy": "N 52%, C 38%", "motion": "bends C₄H₄N₂ groups"}, {"frequency_cm-1": 1112, "symmetry": "B2u (∥ b)", "relative_intensity": 0, "raman_active": false, "kinetic_energy": "H 60%, C 31%", "motion": "bends C₄H₄N₂ groups"}, {"frequency_cm-1": 1117, "symmetry": "B1u (∥ c)", "relative_intensity": 0, "raman_active": false, "kinetic_energy": "H 59%, C 32%", "motion": "bends C₄H₄N₂ groups"}, {"frequency_cm-1": 1146, "symmetry": "B3u (∥ a)", "relative_intensity": 4, "raman_active": false, "kinetic_energy": "H 50%, C 43%", "motion": "bends C₄H₄N₂ groups"}, {"frequency_cm-1": 1146, "symmetry": "Au", "relative_intensity": null, "raman_active": false, "kinetic_energy": "H 50%, C 44%", "motion": "bends C₄H₄N₂ groups"}, {"frequency_cm-1": 1235, "symmetry": "Ag", "relative_intensity": null, "raman_active": true, "kinetic_energy": "H 81%, C 17%", "motion": "bends C₄H₄N₂ groups"}, {"frequency_cm-1": 1247, "symmetry": "B3g", "relative_intensity": null, "raman_active": true, "kinetic_energy": "H 82%, C 18%", "motion": "bends C₄H₄N₂ groups"}, {"frequency_cm-1": 1268, "symmetry": "B1u (∥ c)", "relative_intensity": 0, "raman_active": false, "kinetic_energy": "N 55%, C 23%, O 22%", "motion": "stretches N–O antisymmetrically"}, {"frequency_cm-1": 1276, "symmetry": "B2u (∥ b)", "relative_intensity": 6, "raman_active": false, "kinetic_energy": "C 58%, N 41%", "motion": "stretches C–N antisymmetrically"}, {"frequency_cm-1": 1281, "symmetry": "B1u (∥ c)", "relative_intensity": 9, "raman_active": false, "kinetic_energy": "N 50%, C 35%"}, {"frequency_cm-1": 1289, "symmetry": "B2u (∥ b)", "relative_intensity": 75, "raman_active": false, "kinetic_energy": "N 64%, O 35%", "motion": "stretches N–O antisymmetrically"}, {"frequency_cm-1": 1296, "symmetry": "B3g", "relative_intensity": null, "raman_active": true, "kinetic_energy": "N 64%, O 36%", "motion": "stretches N–O antisymmetrically"}, {"frequency_cm-1": 1310, "symmetry": "Ag", "relative_intensity": null, "raman_active": true, "kinetic_energy": "N 65%, O 35%", "motion": "stretches N–O antisymmetrically"}, {"frequency_cm-1": 1357, "symmetry": "B2g", "relative_intensity": null, "raman_active": true, "kinetic_energy": "H 83%", "motion": "bends C₄H₄N₂ groups"}, {"frequency_cm-1": 1358, "symmetry": "B1g", "relative_intensity": null, "raman_active": true, "kinetic_energy": "H 83%", "motion": "bends C₄H₄N₂ groups"}, {"frequency_cm-1": 1440, "symmetry": "B2u (∥ b)", "relative_intensity": 5, "raman_active": false, "kinetic_energy": "C 34%, H 34%, N 27%"}, {"frequency_cm-1": 1448, "symmetry": "B1u (∥ c)", "relative_intensity": 21, "raman_active": false, "kinetic_energy": "H 43%, C 37%, N 19%"}, {"frequency_cm-1": 1493, "symmetry": "Ag", "relative_intensity": null, "raman_active": true, "kinetic_energy": "N 68%, O 30%", "motion": "stretches N–O antisymmetrically"}, {"frequency_cm-1": 1496, "symmetry": "B2u (∥ b)", "relative_intensity": 0, "raman_active": false, "kinetic_energy": "N 59%, O 25%", "motion": "stretches N–O antisymmetrically"}, {"frequency_cm-1": 1497, "symmetry": "B1u (∥ c)", "relative_intensity": 100, "raman_active": false, "kinetic_energy": "N 67%, O 29%", "motion": "stretches N–O antisymmetrically"}, {"frequency_cm-1": 1510, "symmetry": "Au", "relative_intensity": null, "raman_active": false, "kinetic_energy": "C 44%, H 44%", "motion": "stretches C–N symmetrically"}, {"frequency_cm-1": 1511, "symmetry": "B3u (∥ a)", "relative_intensity": 0, "raman_active": false, "kinetic_energy": "C 44%, H 44%", "motion": "stretches C–N symmetrically"}, {"frequency_cm-1": 1556, "symmetry": "B3g", "relative_intensity": null, "raman_active": true, "kinetic_energy": "N 69%, O 31%", "motion": "stretches N–O antisymmetrically"}, {"frequency_cm-1": 1565, "symmetry": "B1g", "relative_intensity": null, "raman_active": true, "kinetic_energy": "C 50%, N 46%", "motion": "stretches C–N antisymmetrically"}, {"frequency_cm-1": 1566, "symmetry": "B2g", "relative_intensity": null, "raman_active": true, "kinetic_energy": "C 50%, N 46%", "motion": "stretches C–N antisymmetrically"}, {"frequency_cm-1": 1646, "symmetry": "Ag", "relative_intensity": null, "raman_active": true, "kinetic_energy": "C 76%"}, {"frequency_cm-1": 1646, "symmetry": "B3g", "relative_intensity": null, "raman_active": true, "kinetic_energy": "C 76%"}, {"frequency_cm-1": 3204, "symmetry": "B1g", "relative_intensity": null, "raman_active": true, "kinetic_energy": "H 92%", "motion": "stretches C–H"}, {"frequency_cm-1": 3205, "symmetry": "B2g", "relative_intensity": null, "raman_active": true, "kinetic_energy": "H 92%", "motion": "stretches C–H"}, {"frequency_cm-1": 3206, "symmetry": "B3u (∥ a)", "relative_intensity": 4, "raman_active": false, "kinetic_energy": "H 91%", "motion": "stretches C–H"}, {"frequency_cm-1": 3207, "symmetry": "Au", "relative_intensity": null, "raman_active": false, "kinetic_energy": "H 91%", "motion": "stretches C–H"}, {"frequency_cm-1": 3213, "symmetry": "B1u (∥ c)", "relative_intensity": 1, "raman_active": false, "kinetic_energy": "H 91%", "motion": "stretches C–H"}, {"frequency_cm-1": 3213, "symmetry": "B2u (∥ b)", "relative_intensity": 4, "raman_active": false, "kinetic_energy": "H 91%", "motion": "stretches C–H"}, {"frequency_cm-1": 3217, "symmetry": "Ag", "relative_intensity": null, "raman_active": true, "kinetic_energy": "H 91%", "motion": "stretches C–H"}, {"frequency_cm-1": 3217, "symmetry": "B3g", "relative_intensity": null, "raman_active": true, "kinetic_energy": "H 91%", "motion": "stretches C–H"}]}, "ground_state": {"method": "r²SCAN+rVV10", "program": "dft", "energy_above_hull_meV_per_atom": 595, "magnetic_order": "antiferromagnetic"}, "notes_on_the_results": {"notes": ["The Born charges, as means over directions and each element's atoms, are 1.65 for Cu, 0.04 for C, −1.04 for O, 0.91 for N and 0.20 for H. A line's dipole needn't follow from the mean Born charges, since their principal values run from 0.86 to 2.21 for Cu, from −0.28 to 0.28 for C, from −2.30 to −0.29 for O and from −0.37 to 3.32 for N."]}, "run_times": {"this_property": ["r²SCAN+rVV10 finite-difference Γ-point phonons with their ground state (76 atoms, 20 k-points, spin-polarised): 30 min on 16 vCPUs (AMD EPYC).", "r²SCAN+rVV10 single point with Berry-phase polarisation, 58 runs (76 atoms, 54 k-points, spin-polarised): 41 s to 3.5 min each on 16 vCPUs, summing to 93 min.", "HSE06 single point (76 atoms, 6 k-points, spin-polarised): 87 s on 16 vCPUs (AMD EPYC).", "HSE06 DFPT permittivity and Born charges with their ground state (76 atoms, 6 k-points, further k-points of its own for the field's response, spin-polarised): 13 min on 32 vCPUs (AMD EPYC).", "Together these used 40 vCPU-hours."]}}